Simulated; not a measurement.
{"formula": "BaCr2S4", "space_group": "Pmmn", "property": "phonon spectrum", "method": {"name": "harmonic phonons by finite displacements in r²SCAN", "program": "The DFT code for the forces and phonopy 4.13 for the interpolation, with our own scripts for the force constants and sums", "known_error": "In our tests of r²SCAN on magnetic insulators, mostly with a U, the highest optical frequency at Γ, without any longitudinal shift, was typically 1% from the measured one and at worst 35% (17 crystals), and the entropy, which lacks the spins' part, up to 22% too low (4)."}, "notes": ["The force constants are from frozen waves at 8 distinct wavevectors, on a superlattice that is at least 12 Å across.", "The LO–TO splitting is from Born charges and ε∞ found by perturbation theory with PBEsol+U, on the crystal as relaxed in PBEsol+U, with a U of 2.8 eV on Cr, so the longitudinal modes and the highest frequency are less sure than the rest.", "The sums over the modes are given whether or not the crystal survives to each temperature, and leave out anharmonicity, thermal expansion and the spins' part.", "An instability between the calculated wavevectors could be missed, as could a weak one to a uniform strain.", "The Debye temperature is that of a Debye spectrum with the same mean frequency, and can lie far from the usual one, which rests on the sound waves.", "The dispersion's lines are in the reciprocal axes of the conventional cell, and run from Γ up to the wave that doubles the primitive cell. A point with * is interpolated, which is least sure for the lowest branches, and can make a real mode imaginary. At ζ = 0 the longitudinal modes have their shift for that direction.", "Wavevectors q are in the reciprocal axes of the conventional cell.", "The remaining notes are on the crystal's structure and ground state.", "r²SCAN can choose the wrong magnetic order, or give one to a crystal that really has none."], "caution": "The crystal's structure or ground state is in some doubt; see the notes after the results.", "values": {"has_imaginary_modes": false, "highest_frequency_cm-1": 370, "optical_frequencies_at_gamma_cm-1": [36, 52, 56, 62, 68, 78, 82, 84, 87, 88, 92, 92, 111, 131, 137, 145, 151, 159, 160, 163, 164, 166, 168, 189, 190, 190, 191, 216, 217, 226, 227, 230, 230, 233, 236, 236, 238, 245, 246, 246, 247, 253, 254, 258, 261, 265, 266, 267, 267, 268, 271, 278, 280, 281, 281, 281, 284, 284, 284, 293, 295, 299, 300, 304, 305, 307, 307, 308, 311, 311, 313, 316, 318, 322, 326, 328, 332, 337, 339, 351, 369], "frequencies_at_zone_boundary_cm-1": {"q = (0, 1/2, 0)": [23, 23, 29, 29, 62, 62, 63, 63, 79, 79, 82, 82, 84, 84, 94, 94, 148, 148, 156, 156, 159, 159, 163, 163, 173, 173, 190, 190, 191, 191, 217, 217, 227, 227, 230, 230, 234, 234, 238, 238, 246, 246, 247, 247, 254, 254, 260, 260, 265, 265, 267, 267, 270, 270, 280, 280, 281, 281, 283, 283, 284, 284, 294, 294, 300, 300, 304, 304, 307, 307, 310, 310, 311, 311, 319, 319, 324, 324, 330, 330, 338, 338, 370, 370], "q = (1/2, 1/2, 0)": [50, 50, 56, 56, 74, 74, 80, 80, 81, 81, 81, 81, 111, 111, 112, 112, 118, 118, 126, 126, 146, 146, 151, 151, 170, 170, 171, 171, 210, 210, 210, 210, 227, 227, 228, 228, 236, 236, 236, 236, 249, 249, 250, 250, 259, 259, 259, 259, 271, 271, 273, 273, 276, 276, 276, 276, 282, 282, 283, 283, 293, 293, 293, 293, 296, 296, 296, 296, 303, 303, 307, 307, 321, 321, 321, 321, 326, 326, 340, 340, 341, 341, 352, 352], "q = (1/2, 0, 1/2)": [50, 50, 56, 56, 80, 80, 84, 84, 85, 85, 95, 95, 121, 121, 128, 128, 141, 141, 145, 145, 149, 149, 149, 149, 151, 151, 154, 154, 192, 192, 193, 193, 204, 204, 206, 206, 246, 246, 247, 247, 254, 254, 255, 255, 267, 267, 269, 269, 270, 270, 271, 271, 277, 277, 278, 278, 280, 280, 283, 283, 285, 285, 290, 290, 292, 292, 293, 293, 305, 305, 305, 305, 322, 322, 326, 326, 328, 328, 332, 332, 341, 341, 353, 353], "q = (1/2, 1/2, 1/2)": [52, 52, 55, 55, 75, 75, 79, 79, 90, 90, 100, 100, 121, 121, 127, 127, 140, 140, 145, 145, 148, 148, 149, 149, 152, 152, 154, 154, 193, 193, 193, 193, 205, 205, 206, 206, 246, 246, 247, 247, 254, 254, 255, 255, 268, 268, 268, 268, 270, 270, 270, 270, 277, 277, 278, 278, 281, 281, 282, 282, 287, 287, 291, 291, 291, 291, 292, 292, 305, 305, 306, 306, 323, 323, 325, 325, 327, 327, 330, 330, 347, 347, 349, 349], "q = (0, 0, 1/2)": [53, 59, 60, 68, 76, 77, 78, 78, 81, 83, 90, 101, 101, 103, 110, 117, 120, 125, 129, 135, 156, 158, 163, 164, 167, 168, 168, 170, 173, 174, 177, 178, 229, 230, 232, 236, 239, 240, 240, 241, 242, 242, 243, 243, 246, 249, 255, 256, 270, 271, 272, 272, 278, 281, 281, 281, 285, 285, 289, 290, 290, 292, 294, 297, 297, 300, 301, 302, 303, 304, 305, 308, 313, 315, 315, 317, 323, 329, 331, 337, 343, 350, 359, 364], "q = (1/2, 0, 0)": [56, 56, 57, 57, 60, 60, 80, 80, 80, 80, 92, 92, 111, 111, 114, 114, 115, 115, 127, 127, 147, 147, 150, 150, 170, 170, 171, 171, 210, 210, 210, 210, 226, 226, 228, 228, 234, 234, 237, 237, 248, 248, 250, 250, 259, 259, 259, 259, 271, 271, 273, 273, 275, 275, 276, 276, 281, 281, 284, 284, 292, 292, 295, 295, 295, 295, 296, 296, 303, 303, 306, 306, 320, 320, 322, 322, 325, 325, 340, 340, 340, 340, 353, 353], "q = (0, 1/2, 1/2)": [56, 56, 66, 66, 68, 68, 80, 80, 87, 87, 96, 96, 102, 102, 113, 113, 123, 123, 131, 131, 157, 157, 164, 164, 168, 168, 168, 168, 174, 174, 177, 177, 230, 230, 234, 234, 240, 240, 241, 241, 242, 242, 243, 243, 248, 248, 256, 256, 271, 271, 271, 271, 279, 279, 281, 281, 286, 286, 289, 289, 291, 291, 294, 294, 300, 300, 301, 301, 303, 303, 307, 307, 315, 315, 315, 315, 325, 325, 334, 334, 351, 351, 358, 358]}, "dispersion_cm-1": {"(ζ, 0, 0)": {"ζ = 0": [0, 0, 0, 36, 52, 56, 62, 73, 79, 82, 84, 87, 88, 92, 92, 111, 131, 137, 145, 151, 159, 160, 163, 164, 166, 168, 189, 190, 190, 191, 216, 217, 226, 227, 230, 230, 233, 236, 236, 238, 245, 246, 247, 247, 253, 254, 258, 261, 265, 267, 267, 268, 268, 271, 278, 280, 281, 281, 281, 284, 284, 284, 293, 295, 299, 304, 305, 306, 307, 307, 308, 311, 313, 316, 318, 321, 326, 328, 332, 337, 339, 343, 351, 369], "ζ = 1/4*": [24, 36, 52, 58, 60, 69, 77, 78, 81, 82, 84, 86, 93, 94, 94, 106, 118, 133, 134, 135, 149, 149, 164, 166, 169, 170, 182, 182, 195, 196, 218, 219, 226, 228, 230, 232, 233, 235, 235, 235, 244, 246, 247, 248, 258, 260, 261, 263, 263, 264, 267, 268, 270, 275, 279, 280, 280, 282, 284, 287, 287, 288, 294, 295, 295, 297, 301, 303, 304, 305, 309, 311, 318, 321, 322, 323, 324, 326, 337, 337, 337, 346, 348, 360], "ζ = 1/2": [56, 56, 57, 57, 60, 60, 80, 80, 80, 80, 92, 92, 111, 111, 114, 114, 115, 115, 127, 127, 147, 147, 150, 150, 170, 170, 171, 171, 210, 210, 210, 210, 226, 226, 228, 228, 234, 234, 237, 237, 248, 248, 250, 250, 259, 259, 259, 259, 271, 271, 273, 273, 275, 275, 276, 276, 281, 281, 284, 284, 292, 292, 295, 295, 295, 295, 296, 296, 303, 303, 306, 306, 320, 320, 322, 322, 325, 325, 340, 340, 340, 340, 353, 353]}, "(0, ζ, 0)": {"ζ = 0": [0, 0, 0, 36, 52, 56, 62, 68, 79, 82, 84, 87, 88, 92, 94, 111, 131, 145, 151, 158, 159, 160, 163, 164, 168, 183, 189, 190, 190, 191, 216, 217, 226, 227, 230, 230, 233, 236, 237, 238, 245, 246, 247, 247, 253, 254, 258, 261, 265, 266, 267, 267, 269, 271, 279, 280, 281, 281, 281, 284, 284, 284, 293, 295, 299, 300, 304, 305, 307, 307, 308, 311, 311, 313, 318, 319, 321, 326, 329, 332, 337, 339, 366, 369], "ζ = 1/4*": [12, 14, 32, 32, 42, 58, 67, 70, 78, 83, 83, 85, 86, 90, 94, 96, 145, 146, 151, 158, 159, 160, 163, 164, 168, 180, 189, 190, 191, 191, 216, 217, 226, 227, 230, 230, 233, 235, 237, 238, 245, 246, 246, 247, 253, 254, 258, 261, 265, 266, 267, 267, 269, 271, 279, 280, 281, 281, 282, 284, 284, 284, 293, 295, 299, 300, 304, 304, 307, 307, 308, 311, 311, 312, 318, 319, 322, 325, 329, 332, 337, 338, 367, 370], "ζ = 1/2": [23, 23, 29, 29, 62, 62, 63, 63, 79, 79, 82, 82, 84, 84, 94, 94, 148, 148, 156, 156, 159, 159, 163, 163, 173, 173, 190, 190, 191, 191, 217, 217, 227, 227, 230, 230, 234, 234, 238, 238, 246, 246, 247, 247, 254, 254, 260, 260, 265, 265, 267, 267, 270, 270, 280, 280, 281, 281, 283, 283, 284, 284, 294, 294, 300, 300, 304, 304, 307, 307, 310, 310, 311, 311, 319, 319, 324, 324, 330, 330, 338, 338, 370, 370]}, "(0, 0, ζ)": {"ζ = 0": [0, 0, 0, 36, 52, 56, 62, 68, 79, 82, 84, 87, 91, 92, 92, 111, 131, 137, 145, 151, 159, 160, 163, 164, 166, 168, 189, 190, 190, 191, 216, 217, 226, 228, 230, 230, 233, 236, 236, 238, 245, 246, 247, 247, 253, 254, 258, 261, 265, 266, 267, 267, 268, 272, 278, 281, 281, 281, 284, 284, 284, 284, 293, 299, 300, 302, 304, 305, 307, 307, 308, 311, 311, 313, 316, 321, 323, 326, 328, 337, 339, 351, 356, 369], "ζ = 1/4*": [33, 39, 57, 60, 65, 66, 75, 77, 81, 83, 85, 87, 91, 98, 106, 109, 125, 128, 147, 148, 148, 148, 153, 157, 166, 168, 173, 173, 184, 185, 214, 216, 227, 228, 228, 232, 233, 233, 239, 242, 243, 243, 249, 250, 251, 251, 258, 259, 262, 266, 267, 270, 271, 272, 280, 281, 281, 285, 287, 290, 291, 292, 295, 296, 296, 296, 301, 306, 306, 308, 309, 309, 310, 311, 311, 316, 328, 331, 333, 341, 348, 348, 354, 361], "ζ = 1/2": [53, 59, 60, 68, 76, 77, 78, 78, 81, 83, 90, 101, 101, 103, 110, 117, 120, 125, 129, 135, 156, 158, 163, 164, 167, 168, 168, 170, 173, 174, 177, 178, 229, 230, 232, 236, 239, 240, 240, 241, 242, 242, 243, 243, 246, 249, 255, 256, 270, 271, 272, 272, 278, 281, 281, 281, 285, 285, 289, 290, 290, 292, 294, 297, 297, 300, 301, 302, 303, 304, 305, 308, 313, 315, 315, 317, 323, 329, 331, 337, 343, 350, 359, 364]}}, "density_of_states": {"bin_width_cm-1": 20, "percent_of_modes": [0, 1, 4, 4, 7, 3, 4, 5, 6, 3, 3, 7, 9, 11, 14, 9, 7, 4, 0]}, "mean_frequency_cm-1": 222, "mean_frequency_by_element_cm-1": {"Ba": 87, "Cr": 232, "S": 251}, "debye_temperature_of_the_mean_frequency_K": 426, "widest_gap_cm-1": 0, "zero_point_energy_meV_per_atom": 41.3, "vibrational_free_energy_meV_per_atom": {"50 K": 41, "100 K": 38, "200 K": 24, "298 K": 0, "600 K": -114, "1000 K": -324}, "vibrational_entropy_J_per_K_mol_atoms": {"50 K": 2.3, "100 K": 7.8, "200 K": 19.0, "298 K": 27.5, "600 K": 43.9, "1000 K": 56.5}, "isochoric_heat_capacity_J_per_K_mol_atoms": {"50 K": 4.5, "100 K": 11.9, "200 K": 19.9, "298 K": 22.4, "600 K": 24.3, "1000 K": 24.7}, "isochoric_specific_heat_at_298_K_J_per_g_K": 0.424, "mean_on_site_force_constant_N_per_m": {"Ba": 75, "Cr": 185, "S": 128}, "rms_displacement_along_one_axis_at_298_K_Å": {"Ba": 0.103, "Cr": 0.078, "S": 0.087}, "rms_displacement_along_one_axis_at_0_K_Å": {"Ba": 0.04, "Cr": 0.042, "S": 0.049}, "rms_displacement_by_axis_at_298_K_Å": {"Ba": {"a": 0.113, "b": 0.087, "c": 0.107}, "Cr": {"a": 0.075, "b": 0.086, "c": 0.073}, "S": {"a": 0.086, "b": 0.09, "c": 0.083}}}, "structure": {"origin_choice": 2, "cell": {"a": 7.128, "b": 14.455, "c": 6.19}, "sites": [["Ba", "2a", 0.25, 0.25, 0.1391], ["Ba", "2b", 0.25, 0.75, 0.4689], ["Cr", "4c", 0, 0, 0], ["Cr", "4e", 0.25, 0.0019, 0.4971], ["S", "4e", 0.25, 0.0891, 0.826], ["S", "4e", 0.25, 0.5875, 0.1615], ["S", "8g", 0.001, 0.5905, 0.6662]], "relaxed_in": "r²SCAN", "starting_structure": "a guess, made by putting other elements into another crystal's structure, and relaxing or resizing it with learned potentials"}, "ground_state": {"method": "r²SCAN", "program": "dft", "energy_above_hull_meV_per_atom": 0, "magnetic_order": "antiferromagnetic", "kind_of_order_is_decided_in_this_method": false}, "notes_on_the_results": {"notes": ["The optical frequencies at Γ are without the shift of the longitudinal modes, which takes none above the highest.", "The zone's boundary is listed only where a wave doubles the cell. The softest mode there has 39% of its kinetic energy on S, 32% on Cr and 29% on Ba, and moves the atoms mostly along a.", "The spectrum has no gap wider than 6 cm⁻¹.", "The forces are those of its calculated antiferromagnetic order at 0 K.", "The remaining notes are on the crystal's structure and ground state.", "The magnetic order is undecided, since the lowest states are too close to rank with confidence.", "The gap depends on the order: in r²SCAN and on the same k-points, another state, with a net moment of 6.0 μB per formula unit, has a gap that is 0.25 eV narrower.", "Without a U, the gap in r²SCAN of a compound with moments on an open d shell can be several times too narrow."]}, "run_times": {"this_property": ["r²SCAN single point, 115 runs (spin-polarised): from 36 s (28 atoms, 64 k-points) to 3.8 min (56 atoms, 32 k-points) on 16 vCPUs, summing to 4.0 h.", "PBEsol+U single point (28 atoms, 18 k-points, spin-polarised): 26 s on 4 vCPUs (AMD EPYC).", "PBEsol+U single point (28 atoms, 64 k-points, spin-polarised): 24 s on 16 vCPUs (AMD EPYC).", "PBEsol+U relaxation (28 atoms, 18 k-points, spin-polarised, 5 steps): 20 s on 16 vCPUs (AMD EPYC).", "PBEsol+U single point with band energies, 3 runs (28 atoms, 64 k-points, spin-polarised): from 40 s (bands at 43 k-points) to 48 s (bands at 45 k-points) on 16 vCPUs (AMD EPYC), summing to 2.1 min.", "PBEsol+U DFPT permittivity and Born charges with their ground state (28 atoms, 48 k-points, further k-points of its own for the field's response, spin-polarised): 4.5 min on 16 vCPUs (AMD EPYC).", "phonopy, phonon spectrum and thermal properties from given force constants (28 atoms): 5 s on 4 vCPUs (AMD EPYC).", "phonopy, phonon density of states from given force constants (28 atoms): 3 s on 4 vCPUs (AMD EPYC).", "phonopy, phonon dispersion from given force constants (28 atoms): 2 s on 4 vCPUs (AMD EPYC).", "Together these used 66 vCPU-hours."]}}